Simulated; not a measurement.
{"formula": "Mg3Te2Se", "space_group": "Cc", "property": "point defect", "of": {"defect": "Mn on Mg's site", "site": ["Mg", "4a", 0.0302, 0.416, 0.023]}, "method": {"name": "HSE06 supercell at one k-point, with the atoms held where r²SCAN+rVV10 left them after a search in PBEsol, and corrected for its size", "program": "VASP 6.6.1, with our DFT code for the band gap and the permittivities, and pydefect 0.10.1 for the correction", "known_error": "Twelve levels of V to Ni in five semiconductors, none an oxide or halide, lay 0.2 eV too near the valence band on average and up to 0.75."}, "notes": ["Where Mn has a partly filled d or f shell, its levels are less sure, since its structures and spins come from semilocal functionals, and a hybrid too can misplace such a shell.", "Only the nearest neighbours are listed, so longer bonds may be left out.", "The remaining notes are on the crystal's structure and ground state.", "The gap in r²SCAN+rVV10 is typically 20 to 30% too narrow, by our tests.", "With spin–orbit coupling a gap in r²SCAN+rVV10 is usually too narrow, so it needn't be nearer the real one than the gap without."], "caution": "Some of these results are doubtful; see the notes after them.", "structure": {"cell": {"a": 7.672, "b": 13.301, "c": 7.658, "beta": 109.33}, "sites": [["Mg", "4a", 0, 0.0735, 0], ["Mg", "4a", 0.0055, 0.239, 0.5225], ["Mg", "4a", 0.0302, 0.416, 0.023], ["Te", "4a", 0.3851, 0.0843, 0.1393], ["Te", "4a", 0.3874, 0.254, 0.6392], ["Se", "4a", 0.3868, 0.4202, 0.1406]], "relaxed_in": "r²SCAN+rVV10", "starting_structure": "a calculated one from the Alexandria database"}, "values": {"host_band_gap_eV": 3.2, "stable_charges": [0], "transition_levels": []}, "ground_state": {"method": "r²SCAN+rVV10", "program": "our DFT code", "energy_above_hull_meV_per_atom": 18, "magnetic_order": "none"}, "notes_on_the_results": {"notes": ["Charges from +3 to −3 were calculated, in a supercell of 48 atoms whose images lie 11.7 Å apart. There, at one mean-value k-point, away from Γ, VASP relaxed 41 defect structures with PBEsol, and then, with r²SCAN+rVV10, the best at each charge that the defect held. A relaxation stops, often at its first step in the second functional, once it is predicted to gain under 4 meV more in the first or 8 meV in the second, and that gain is counted. One that runs out of steps may have up to 50 meV left. The size correction (after Kumagai and Oba) uses a static permittivity of 7.1. Of three sites it is on the one that is lowest at a charge of +3, by 0.03 and 0.35 eV in PBEsol. Its other charges were started only there, and on another site its levels may differ.", "VASP then ran HSE06 on four of the defect's structures and on the perfect cell, with the atoms held. Those are the states that were stable in r²SCAN or might become so, with any other spin that lay lowest in PBEsol but that neither of the two could hold, and the hybrid hasn't tested any other charge. The valence-band top is the perfect cell's highest level, moved by r²SCAN's step from its k-point to the true top, and the gap of 3.2 eV is HSE06's by our DFT code. These values leave out spin–orbit coupling, which narrows the ground state's gap by 0.19 eV.", "The defect is neutral at every Fermi level, with no level found in the gap. No positive state was found to be stable in the gap (though the crossing (+1/0) lies only 0.01 eV inside the valence band). No negative state was found to be stable in the gap.", "Counting from the valence-band top, the study from r²SCAN+rVV10's energies, in the same gap, has (+1/0) at 0.24 eV.", "At a charge of 0, with five unpaired electrons and 99% of the atoms' spin on one Mn, it has 1 Se at 2.55 Å and 3 Te at 2.76 Å, where Mg had 1 Se at 2.58 Å and 3 Te at 2.78 Å.", "In HSE06 some of the charge is in a band at a charge of +3, so that state is left out.", "HSE06 often makes so wide a gap too narrow, by a few tenths of an eV or, in the widest, by over 2 eV, so levels may lie further from one edge or both than is given, and one just inside the true gap may be missed."]}, "run_times": {"this_property": ["Our DFT code, r²SCAN single point, 2 runs (12 atoms): 9 s (3×3×3 k-mesh) and 24 s (5×5×5 k-mesh) on 4 vCPUs (AMD EPYC).", "Our DFT code, r²SCAN single point with band energies (12 atoms, 3×3×3 k-mesh, bands at 72 k-points): 13 s on 16 vCPUs (AMD EPYC).", "Our DFT code, r²SCAN single point with band energies (12 atoms, 3×3×3 k-mesh, bands at 13 k-points): 17 s on 4 vCPUs (AMD EPYC).", "Our DFT code, HSE06 single point with band energies (12 atoms, 20 k-points, bands at 2 k-points): 1.7 min on 16 vCPUs (AMD EPYC).", "Our DFT code, r²SCAN single point with band energies (12 atoms, 4×4×4 k-mesh, bands at 4 k-points): 24 s on 4 vCPUs (AMD EPYC).", "Our DFT code, r²SCAN DFPT Γ-point phonons, permittivity and Born charges with their ground state (12 atoms, 3×3×3 k-mesh, further k-points of its own for the field's response): 80 s on 16 vCPUs (AMD EPYC).", "pydefect, finite-size charge corrections, 47 runs: 1 to 4 s each on 4 vCPUs (AMD EPYC), summing to 2.1 min.", "Its runs, timed or not, include those on the perfect crystal, and the semilocal search for the defect's structures."]}}